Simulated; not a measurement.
{"title": "HBr turning OH into H₂O, on hydroxylated MgO(111), with 13.1 bridging OH per nm²", "sort": "an anion's removal by an acid", "process": "chemical etching, by neutral molecules or atoms in a vacuum, with no ions, light or solvent", "equation": "*Mg + *OH + HBr(g) → *Mg–Br + H₂O(g)", "notation": "A star marks an atom that is bound to the rest of the solid, a dot a dangling bond, and (g) one molecule or atom in the gas.", "surface": "hydroxylated MgO(111), with 13.1 bridging OH per nm².", "molecules": ["HBr, hydrogen bromide"], "series": [{"series": "A molecule parts over two of the surface's atoms (the proton's relay: none; the surface: hydroxylated MgO(111), with 13.1 bridging OH per nm²; the atoms to which its halves are drawn: Mg and OH)", "what_changes": "the etchant", "here": "HBr"}, {"series": "A molecule parts over two of the surface's atoms (the etchant: HBr; the proton's relay: none; the atoms to which its halves are drawn: a cation and OH)", "what_changes": "the surface and its site", "here": "hydroxylated MgO(111), with 13.1 bridging OH per nm²; Mg and OH"}], "method": {"slab": "The slab was cut from the bulk crystal, with 3 layers of Mg, of which the lowest is held. Both its outer planes are of OH. For this record DFT relaxed all but the 36 held atoms of the slab's 108 (Mg₃₆H₂₄O₄₈), in a periodic cell of 10.28 by 10.28 Å at 120° (0.91 nm²) that is 22.5 Å high. The cell's sides and the held atoms' places were set beforehand, with our DFT code, another plane-wave PAW code.", "dft": "Plane-wave PAW DFT in VASP 6.6.1, with a cutoff of 500 eV, the Γ point alone, Gaussian smearing of 0.01 eV and a dipole correction. Each gas is one molecule in a box, at the same cutoff. The PAW datasets are VASP's Br_GW, H_GW, Mg and O_GW_new, whose projectors are applied in real space on slabs. Structures were converged on r²SCAN+rVV10's own forces, to 0.03 eV/Å unless a doubt says otherwise, by our optimiser, in which a learned potential only chooses the next point. Each energy is then a single point from a fresh start, with its total moment held at a whole number. Where a closed shell on a slab had orbitals that polarise easily, or a narrow gap, a start with opposed moments was tried too, and a triplet if that won, if the gap was narrow or, in r²SCAN+rVV10, if one atom had filled and empty levels close together. A molecule with a small gap was tried at other total moments. Other methods began from r²SCAN+rVV10's moments, and on a slab kept an open shell's total. The lowest state is given, and that search can miss a lower one. The values in HSE06-D3(BJ), rev-vdW-DF2 and RPBE are such single points on r²SCAN+rVV10's structures, and not those methods' own minima or saddles. RPBE has no dispersion term, so can put a state that dispersion binds, as it does a large adsorbed molecule, far too high. Short launches in RPBE start each run, seed its spins, and print the charges of r²SCAN+rVV10's orbitals, which they then hold still. Their energies and forces, of which VASP can warn, aren't used. HSE06's exact exchange is on VASP's coarser grid (PRECFOCK = Fast), which by an estimate puts about 1% of such cases off by 0.02 to 0.05 eV, or over 10% of a small value.", "search": "Paths were searched with the potential PET-MAD (PET-MAD-S 1.6, learned from r²SCAN without spin), with D3(BJ) added. From 6 choices of reacting atoms it relaxed 128 poses with the bonds half made, tried to climb from 9 of them to saddles, and drove the bonds from 16 other starts, and found 14 paths, repeats included. The choices were of these sorts: over two bonded atoms; over two atoms that aren't bonded. One of the lowest paths was then tried in DFT. A lower path, or another reaction altogether, may exist. Any barrier between the gas and the path's start wasn't searched for in DFT. Beside those counts, a second search from 27 new starts, with another learned potential, offered DFT no further path. The lowest product was also sought by a second search, from new starts.", "zero_point_terms": "They are harmonic, from the vibrations of 19 atoms at and around the reacting bonds, with all the others held. DFT's are from central differences of 0.03 Å, which soften the turning of an X–H, so that a free H₂'s or HF's reads up to about 200i cm⁻¹. "}, "known_errors": ["This sort of step hasn't been checked against measurements. Where 17 saddles from the same search were set against experiments, mostly for small molecules on silicon and metals, r²SCAN+rVV10's energy from the gas was off by 0.38 eV on average (70% of their mean size), and too low in 16. These checks, and any counts of repeated searches, are from calculations in our DFT code, another code. The quickest 26 of 28 steps that were searched afresh in both codes had the same sort of outcome, though in one a search found only a part of the path. Their r²SCAN+rVV10 barriers and other energies differed by a mean 0.018 eV (under 2%), and by at most 0.05 eV but for two reaction energies (0.13 and 0.28 eV), whose searches probably found different products. The other 2 weren't compared.", "In a random 44 steps with a whole barrier, a harder search from another seed moved that by a mean 0.04 eV (3%), and lowered no highest saddle by over 0.05 eV, but in two it found only a barrier 0.3 or 0.5 eV (5 or 48%) higher. Of eight with a partial or stray path, it lowered one by 1.05 eV (75% of those barriers' mean). Of 11 with no barrier, it gave a saddle in one. ", "Energies are electronic ones, extrapolated to no smearing, with no zero-point, thermal or entropy terms and no spin–orbit coupling. They hold for this slab and coverage, and the slab's size wasn't varied for this case."], "doubts": ["Some of these results are doubtful; see the notes after them."], "reacting_bonds": {"mechanism_searched": "The molecule's Br goes to Mg. Its H goes to OH, which leaves as H₂O.", "site_and_mechanism": "over two bonded atoms", "bonds_to_form": ["Mg73–Br109", "O88–H110"], "bonds_to_break": ["Br109–H110"], "bonds_free_to_break_or_stay": ["O88–Mg73", "O88–Mg76", "O88–Mg77"]}, "outcome": "No saddle was found, and the barrier is unknown. A rough scan of the bonds' lengths rose 0.13 eV above both the path's start and the products apart.", "values": [{"quantity": "barrier", "definition": "No saddle was found, in r²SCAN+rVV10. The other methods didn't test that.", "eV": null}, {"quantity": "reaction energy", "definition": "The energy of the products apart less that of the reactants apart. It's negative where the step releases energy. The surface after was relaxed from this path's end, and may not be in its lowest form.", "eV": {"r²SCAN+rVV10": -0.38, "HSE06-D3(BJ)": -0.67, "rev-vdW-DF2": -0.37, "RPBE": -0.29}, "agreement": "The slab's 3 methods with dispersion agree on the sign, and span 0.30 eV, or 79% of r²SCAN+rVV10's value. RPBE, without dispersion, has the same sign as r²SCAN+rVV10.", "zero_point_term_to_add_eV": {"r²SCAN+rVV10": 0.07}}], "notes": ["A separate search over sites and conformers found no product of this equation alone that lies more than 0.05 eV below this path's."], "states": {"about": "All of these are r²SCAN+rVV10's, unless a key names another method. An atom's number is its place in the cell, and a bonded neighbour is any atom within about 1.3 times the sum of the covalent radii, which at a saddle can be a mere contact. Energies count from the surface before the step, with any arriving gas far away. Stiff vibrations are the harmonic ones above 1300 cm⁻¹, of the atoms around the reacting bonds alone. A slab's gap and edges are those of the whole thin slab at its k-points, surface states and underside included, so they aren't the material's own. Where a molecule has no bound empty level, its LUMO is a state of its box. The dipole is the whole cell's, and is positive where its positive end is on top. Bader's charges are from VASP's smooth valence density, in basins that critic2 found, and in tests lay up to 0.23 e from those of our DFT code (about 6% of Si's, and 10% of H's). ", "in_order": [{"state": "the surface before the step", "is": "a minimum", "lengths_Å": {"O88–Mg73": 2.01, "O88–Mg76": 2.01, "O88–Mg77": 2.01}, "stiff_vibrations_per_cm": [3910], "bonded_neighbours_Å": {"Mg73": "O85 2.01, O96 2.01, O88 2.01, O64 2.10, O61 2.10, O65 2.10", "Mg76": "O87 2.01, O90 2.01, O88 2.01, O67 2.10, O64 2.10, O66 2.10", "Mg77": "O88 2.01, O89 2.01, O91 2.01, O67 2.10, O68 2.10, O65 2.10", "O88": "H100 0.95, Mg77 2.01, Mg73 2.01, Mg76 2.01"}, "bader_charges_e": {"Mg73": 1.67, "Mg76": 1.67, "Mg77": 1.67, "O88": -1.45}, "gap_eV": {"r²SCAN+rVV10": 3.23, "HSE06-D3(BJ)": 3.8}, "band_edges_from_the_vacuum_eV": {"r²SCAN+rVV10": {"highest_filled": -3.82, "lowest_empty": -0.59}, "HSE06-D3(BJ)": {"highest_filled": -4.52, "lowest_empty": -0.72}}, "dipole_e_Å": 0.01}, {"state": "the arriving gas", "is": "a molecule of HBr", "lengths_Å": {"Br109–H110": 1.42}, "stiff_vibrations_per_cm": [2650], "bonded_neighbours_Å": {"Br109": "H110 1.42", "H110": "Br109 1.42"}, "bader_charges_e": {"Br109": -0.13, "H110": 0.13}, "homo_lumo_gap_eV": {"r²SCAN+rVV10": 6.77, "HSE06-D3(BJ)": 7.31}}, {"state": "the path's start", "is": "a minimum", "energy_eV": -1.29, "lengths_Å": {"Mg73–Br109": 3.92, "O88–H110": 1.04, "Br109–H110": 2.0, "O88–Mg73": 2.37, "O88–Mg76": 2.17, "O88–Mg77": 2.19}, "stiff_vibrations_per_cm": [1610, 2544, 3522], "bonded_neighbours_Å": {"Mg73": "O85 1.99, O96 1.99, O61 2.03, O64 2.06, O65 2.06, O88 2.37", "Mg76": "O87 1.99, O90 2.01, O66 2.04, O64 2.06, O67 2.09, O88 2.17", "Mg77": "O89 1.99, O91 2.02, O68 2.03, O65 2.06, O67 2.08, O88 2.19", "O88": "H100 0.98, H110 1.04, Mg76 2.17, Mg77 2.19, Mg73 2.37", "Br109": "none", "H110": "O88 1.04"}, "bader_charges_e": {"Mg73": 1.67, "Mg76": 1.67, "Mg77": 1.67, "O88": -1.42, "Br109": -0.76, "H110": 0.62, "sum over the atoms from the gas": -0.13}, "gap_eV": {"r²SCAN+rVV10": 3.26, "HSE06-D3(BJ)": 3.55}, "dipole_e_Å": -1.27}, {"state": "the path's end", "is": "no minimum, but the point to which the atoms were dragged", "energy_eV": -0.25, "lengths_Å": {"Mg73–Br109": 3.19, "O88–H110": 0.97, "Br109–H110": 2.49, "O88–Mg73": 2.41, "O88–Mg76": 2.19, "O88–Mg77": 2.21}}, {"state": "the surface after the step", "is": "a minimum", "lengths_Å": {"Mg73–Br109": 2.96}, "bonded_neighbours_Å": {"Mg73": "O85 1.99, O96 1.99, O61 2.04, O64 2.07, O65 2.07, Br109 2.96", "Mg76": "O90 1.99, O87 1.99, O66 2.04, O64 2.07, O67 2.07, Br109 2.96", "Mg77": "O91 1.99, O89 1.99, O68 2.04, O65 2.07, O67 2.07, Br109 2.96", "Br109": "Mg73 2.96, Mg76 2.96, Mg77 2.96"}, "bader_charges_e": {"Mg73": 1.66, "Mg76": 1.66, "Mg77": 1.66, "Br109": -0.84}, "gap_eV": {"r²SCAN+rVV10": 3.26, "HSE06-D3(BJ)": 3.82}, "band_edges_from_the_vacuum_eV": {"r²SCAN+rVV10": {"highest_filled": -5.2, "lowest_empty": -1.94}, "HSE06-D3(BJ)": {"highest_filled": -5.93, "lowest_empty": -2.11}}, "dipole_e_Å": -0.69, "other_bonds_since_the_reactants": "Mg76–Br109 and Mg77–Br109 formed"}, {"state": "the leaving gas", "is": "a molecule of H₂O", "lengths_Å": {"O88–H110": 0.96}, "stiff_vibrations_per_cm": [1636, 3782, 3886], "bonded_neighbours_Å": {"O88": "H100 0.96, H110 0.96", "H110": "O88 0.96"}, "bader_charges_e": {"O88": -1.24, "H110": 0.62}, "homo_lumo_gap_eV": {"r²SCAN+rVV10": 7.2, "HSE06-D3(BJ)": 7.96}}]}, "structures": {"about": "Positions in Å of the reacting groups and the atoms that hold them, with the vacuum along +z. The minima and saddles are r²SCAN+rVV10's. The slab is periodic in its plane, so two bonded atoms may be printed a cell apart.", "the path's start": "O61 -2.58 4.45 11.61; O64 0.01 2.98 11.65; O65 0.01 5.91 11.65; O66 2.57 1.47 11.64; O67 2.55 4.45 11.70; O68 2.57 7.42 11.64; Mg73 -0.91 4.45 12.77; Mg76 1.71 2.90 12.82; Mg77 1.71 6.00 12.81; O85 -1.67 5.90 13.89; O87 0.85 1.49 13.92; O88 1.01 4.44 14.18; O89 0.85 7.40 13.92; O90 3.38 2.99 13.94; O91 3.37 5.89 13.95; O96 -1.67 2.99 13.90; H100 1.92 4.51 14.53; Br109 -0.69 4.46 16.69; H110 0.41 4.44 15.02", "the surface after the step": "O61 -2.58 4.45 11.63; O64 0.02 2.99 11.68; O65 0.02 5.90 11.68; O66 2.57 1.47 11.63; O67 2.53 4.45 11.68; O68 2.57 7.42 11.63; Mg73 -0.93 4.45 12.82; Mg76 1.74 2.90 12.82; Mg77 1.74 5.99 12.82; O85 -1.71 5.92 13.90; O87 0.86 1.49 13.90; O89 0.86 7.41 13.90; O90 3.41 2.96 13.90; O91 3.41 5.93 13.90; O96 -1.71 2.97 13.90; Br109 0.85 4.45 15.17"}, "notes_on_the_results": {"doubts": ["The path's start is a minimum at -1.29 eV in r²SCAN+rVV10, in which Br109–H110 parted already. No saddle was located for that, and the path covers only the way on from there."]}, "run_times": ["search for the step's paths with the learned potential PET-MAD and D3(BJ) (110 atoms): 2,218 s on 16 vCPUs (AMD EPYC).", "starts for a second search with the learned potential PET-MAD and D3(BJ) (110 atoms): 270 s on 8 vCPUs (AMD EPYC).", "searches for saddles and their ends with a learned potential, and not DFT (110 atoms): 36 s on one shared H100.", "r²SCAN+rVV10 relaxation in VASP, with the learned potential PET-MAD choosing the steps, 5 runs (107 to 108 atoms): 192 to 532 s each on 32 vCPUs (AMD EPYC).", "r²SCAN+rVV10 single point in VASP, after a rough start in RPBE, 7 runs (107 to 110 atoms): 161 to 220 s each on 32 vCPUs (AMD EPYC, Intel Xeon).", "r²SCAN+rVV10 relaxation of a molecule in VASP, with the learned potential PET-MAD choosing the steps, 2 runs (2 to 3 atoms): 61 to 83 s each on 8 vCPUs (AMD EPYC).", "r²SCAN+rVV10 single point of a molecule in VASP, after a rough start in RPBE, 2 runs (2 to 3 atoms): 45 to 95 s each on 8 vCPUs (AMD EPYC).", "r²SCAN+rVV10 search for saddles and their ends in VASP, with the learned potential PET-MAD choosing the steps (110 atoms): 3,883 s on 32 vCPUs (AMD EPYC).", "search for the lowest product with the learned potential PET-MAD and D3(BJ) (110 atoms): 265 s on 16 vCPUs (AMD EPYC).", "first guesses at the step's saddles with the learned potential PET-MAD and D3(BJ) (110 atoms): 292 s on 16 vCPUs (AMD EPYC).", "relaxations with a learned potential, and not DFT (107 atoms): 13 s on one shared H100.", "checks of the proposed structures with the learned potential PET-MAD and D3(BJ) (110 atoms): 22 s on 8 vCPUs (AMD EPYC).", "relaxations with the learned potential PET-MAD and D3(BJ) (107 atoms): 43 s on 8 vCPUs (Intel Xeon).", "rev-vdW-DF2 single point of a molecule in VASP, after a rough start in RPBE, 2 runs (2 to 3 atoms): 32 to 44 s each on 8 vCPUs (AMD EPYC).", "RPBE single point of a molecule in VASP, after a rough start in RPBE, 2 runs (2 to 3 atoms): 15 to 25 s each on 8 vCPUs (AMD EPYC).", "HSE06-D3(BJ) single point of a molecule in VASP, after a rough start in RPBE, 2 runs (2 to 3 atoms): 23 to 36 s each on 8 vCPUs (AMD EPYC).", "rev-vdW-DF2 single point in VASP, after a rough start in RPBE, 3 runs (107 to 110 atoms): 103 to 499 s each on 16 vCPUs (AMD EPYC, Intel Xeon).", "RPBE single point in VASP, after a rough start in RPBE, 3 runs (107 to 110 atoms): 73 to 155 s each on 16 vCPUs (AMD EPYC).", "HSE06-D3(BJ) single point in VASP, after a rough start in RPBE, 3 runs (107 to 110 atoms): 195 to 200 s each on 32 vCPUs (AMD EPYC).", "r²SCAN+rVV10 force constants by finite differences in VASP, 3 runs (107 to 110 atoms): 3,926 to 4,476 s each on 32 vCPUs (AMD EPYC, Intel Xeon).", "r²SCAN+rVV10 force constants by finite differences in VASP, 2 runs (2 to 3 atoms): 238 to 457 s each on 8 vCPUs (AMD EPYC)."]}